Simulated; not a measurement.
{"formula": "Ba2RhIrIn4", "space_group": "Amm2", "property": "relaxed structure and formation energy", "method": {"name": "r²SCAN", "program": "dft", "known_error": "On alloys and other crystals with few anions or none in our tests, it missed measured formation enthalpies by 0.05 eV per atom and volumes by 1.5% on average. Its competing phases and elements may have used any of our builds. Put on one zero, their energies agreed within 0.13 meV per atom in nine of ten, but about one magnetic run in fifty ended in another state."}, "notes": ["A learned potential took the relaxation's first steps, and DFT finished it. No distortion of lower symmetry was looked for, except any that an order of spins or orbitals brings, so the crystal may be unstable against one.", "The values with spin–orbit coupling rest on a further run, with no atom moved. All the others leave it out.", "The hull is built from a list of measured and predicted phases of these elements, in the same method. Most of those were relaxed by a learned potential and then loosely by DFT, which in a few left the potential's cell as it was.", "In our tests the cohesive energies of 22 transition metals missed by 0.4 eV per atom on average, and a compound carries its elements' errors in proportion.", "The states at the Fermi level are averaged over about 0.1 eV.", "A label such as Ba1 counts that element's sites, in the structure's order.", "The formation energy is relative to bcc Ba, fcc Rh, fcc Ir and tetragonal In.", "Our list of phases has no other structure of this formula, so none was compared."], "structure": {"cell": {"a": 8.055, "b": 4.493, "c": 11.617}, "sites": [["Ba", "2a", 0, 0, 0], ["Ba", "2b", 0.5, 0, 0.0999], ["Rh", "2a", 0, 0, 0.2643], ["Ir", "2b", 0.5, 0, 0.8317], ["In", "4c", 0.1939, 0, 0.717], ["In", "4c", 0.3049, 0, 0.3806]], "relaxed_in": "r²SCAN", "before_relaxation": {"source": "a calculated one from the Open Quantum Materials Database", "space_group": "Amm2", "cell": {"a": 8.203, "b": 4.47, "c": 11.563}, "sites": [["Ba", "2a", 0, 0, 0], ["Ba", "2b", 0.5, 0, 0.1103], ["Rh", "2a", 0, 0, 0.2717], ["Ir", "2b", 0.5, 0, 0.8358], ["In", "4c", 0.1948, 0, 0.7167], ["In", "4c", 0.3043, 0, 0.3916]]}}, "values": {"formation_energy_eV_per_atom": -0.546, "energy_above_hull_meV_per_atom": 19, "cohesive_energy_eV_per_atom": 3.83, "band_gap_eV": 0.0, "states_at_fermi_level_per_eV_per_atom": 0.45, "unenhanced_sommerfeld_coefficient_mJ_per_K2_per_mol_of_atoms": 1.06, "density_g_per_cm3": 8.13, "volume_Å3_per_atom": 26.28, "magnetic_order": "none", "formation_energy_with_spin_orbit_eV_per_atom": -0.543, "band_gap_with_spin_orbit_eV": 0.0, "states_at_fermi_level_with_spin_orbit_per_eV_per_atom": 0.46, "dimensions_of_bonding": 3, "is_polar": true, "nearest_neighbours_Å": {"Rh–In": 2.79, "Ir–In": 2.8, "Ba–Rh": 3.07, "Ba–Ir": 3.12}, "neighbours": {"Ba1": "3 Rh (1 at 3.07 and 2 at 3.54 Å) and 10 In (4 at 3.61, 2 at 3.64 and 4 at 3.72 Å)", "Ba2": "3 Ir (1 at 3.12 and 2 at 3.51 Å) and 10 In (4 at 3.60, 2 at 3.62 and 4 at 3.74 Å)", "Rh": "6 In (4 at 2.79 and 2 at 2.80 Å) and 3 Ba (1 at 3.07 and 2 at 3.54 Å)", "Ir": "6 In at 2.80 Å and 3 Ba (1 at 3.12 and 2 at 3.51 Å)", "In1": "2 Rh at 2.79 Å, 1 Ir at 2.80 Å, 3 In (2 at 3.08 and 1 at 3.12 Å) and 5 Ba (2 at 3.60, 1 at 3.64 and 2 at 3.72 Å)", "In2": "2 Ir at 2.80 Å, 1 Rh at 2.80 Å, 3 In (2 at 3.08 and 1 at 3.14 Å) and 5 Ba (2 at 3.61, 1 at 3.62 and 2 at 3.74 Å)"}, "lowest_mixture_of_other_formulas": [{"formula": "BaIn2", "space_group": "Imma", "share_of_atoms": 0.562, "formation_energy_eV_per_atom": -0.655, "structure_is_from": "the Materials Project"}, {"formula": "RhIn", "space_group": "Pm-3m", "share_of_atoms": 0.25, "formation_energy_eV_per_atom": -0.515, "structure_is_from": "the Materials Project"}, {"formula": "BaIr2", "space_group": "P4_332", "share_of_atoms": 0.188, "formation_energy_eV_per_atom": -0.362, "structure_is_by_analogy": true}], "energy_above_that_mixture_meV_per_atom": 19}, "notes_on_the_results": {"notes": ["No moments survive from a start with parallel spins."]}, "run_times": {"relaxation_and_ground_state": ["The learned potential PET-MAD, first guess at the structure, which DFT may not use (8 atoms): 12 s on 4 vCPUs (AMD EPYC).", "r²SCAN single point, 4 runs (8 atoms): from 15 s (162 k-points, light settings) to 28 s (480 k-points) on 4 vCPUs (AMD EPYC), summing to 87 s.", "r²SCAN relaxation (8 atoms, 240 k-points, 7 steps): 19 s on 16 vCPUs (AMD EPYC).", "r²SCAN single point with band energies (8 atoms, 240 k-points, bands at 172 k-points): 21 s on 16 vCPUs (AMD EPYC).", "r²SCAN single point with density of states (8 atoms, 96 k-points, 768-point k-mesh for the density of states): 31 s on 4 vCPUs (AMD EPYC).", "r²SCAN+SOC single point with density of states (8 atoms, 96 k-points, 768-point k-mesh for the density of states): 58 s on 16 vCPUs (AMD EPYC).", "Together these used 35 vCPU-minutes."]}}